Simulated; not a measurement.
{"formula": "BaGa2Se4", "space_group": "I422", "property": "lattice thermal conductivity", "of": {"temperature_K": 300}, "method": {"name": "the phonons' Boltzmann equation with three-phonon, four-phonon and isotope scattering, and wave-like tunnelling between branches, on forces from r²SCAN+rVV10", "program": "The DFT code, phono3py 4.13 and FourPhonon 1.3, with our own scripts for the force constants", "known_error": "In our test of r²SCAN near 300 K on 44 crystals that are bonded in three dimensions, it lay typically 13% above single crystals' measured values and 50% above polycrystals', and one in ten was off by a factor of 2."}, "notes": ["The crystal is taken as perfectly ordered, and any mixing of its elements on one kind of site, as in a solid solution, would usually lower the conductivity, and greatly if their masses differ widely.", "The conductivity is a mean over directions, for the perfect lattice as it is at 0 K, whether or not that survives to this temperature.", "The force constants were fitted to the forces in 148 randomly displaced supercells, with Born charges found by perturbation theory with r²SCAN.", "The strongest bonds set the cubic forces' share, which says little of a loosely held atom.", "The carriers' medians are weighted by the heat that each mode carries, and that of the free path needn't be the product of the other two. These medians follow whichever modes still carry the heat, so more scattering can raise them.", "The carriers' speed along a direction is only its part that way, and the figures that name no direction are of the mean.", "Branches are counted from the lowest at each wavevector.", "The phonons' mesh has 1,782 wavevectors, and a listed mode's share of the heat is that of all its equivalent wavevectors together. The modes nearest Γ also stand for the longer waves that the mesh misses, so their shares, and those of the lowest frequencies, depend on the mesh.", "Tunnelling between branches is in the conductivity, and is left out of the shares of the heat and of the medians.", "Wavevectors q are in the reciprocal axes of the conventional cell.", "The remaining notes are on the crystal's structure and ground state.", "The gap in r²SCAN+rVV10 is typically 20 to 30% too narrow, by our tests."], "structure": {"cell": {"a": 7.995, "c": 6.242}, "sites": [["Ba", "2a", 0, 0, 0], ["Ga", "4c", 0, 0.5, 0], ["Se", "8j", 0.1636, 0.6636, 0.25]], "relaxed_in": "r²SCAN+rVV10", "starting_structure": "a calculated one from the Open Quantum Materials Database"}, "values": {"conductivity_W_per_m_K": 2.8, "conductivity_by_axis_W_per_m_K": {"a": 1.5, "b": 1.5, "c": 5.3}, "isotopically_pure_conductivity_W_per_m_K": 2.8, "conductivity_in_100_nm_grains_W_per_m_K": 2.0, "conductivity_by_axis_within_one_100_nm_grain_W_per_m_K": {"a": 1.0, "b": 1.0, "c": 4.0}, "frequency_below_which_heat_is_carried_in_100_nm_grains_cm-1": {"50%": 57, "90%": 151}, "percent_of_heat_by_the_lowest_three_branches_in_100_nm_grains": 46, "lattice_thermal_diffusivity_mm2_per_s": 2.0, "isochoric_heat_capacity_MJ_per_m3_K": 1.38, "heat_carriers": {"median_free_path_nm": 21, "median_speed_km_per_s": 1.8, "median_lifetime_ps": 12, "percent_of_heat_capacity_that_carries_half_the_heat": 2.7}, "heat_carriers_along_the_best_direction": {"median_speed_km_per_s": 1.7, "median_lifetime_ps": 11, "percent_of_heat_capacity_that_carries_half_the_heat": 2.4}, "heat_carriers_along_the_worst_direction": {"median_speed_km_per_s": 1.2, "median_lifetime_ps": 15, "percent_of_heat_capacity_that_carries_half_the_heat": 0.63}, "frequency_below_which_heat_is_carried_cm-1": {"50%": 47, "90%": 133}, "percent_of_heat_by_frequency_cm-1": {"0 to 25": 24, "25 to 50": 30, "50 to 75": 21, "75 to 100": 11, "100 to 125": 3, "125 to 150": 3, "150 to 175": 0, "175 to 200": 1, "200 to 225": 1, "225 to 250": 4, "over 250": 2}, "percent_of_heat_by_branch": {"1": 15, "2": 21, "3": 18, "4": 17, "5": 8, "6": 2, "7 to 21": 20}, "modes_that_carry_the_most_heat": [{"branch": 3, "at": "q = (0, 0, 1/11)", "equivalent_wavevectors": 2, "frequency_cm-1": 20, "speed_km_per_s": 4.0, "lifetime_ps": 97, "percent_of_heat": 2.6}, {"branch": 3, "at": "q = (1/9, 0, 1/11)", "equivalent_wavevectors": 8, "frequency_cm-1": 25, "speed_km_per_s": 3.7, "lifetime_ps": 33, "percent_of_heat": 2.5}, {"branch": 3, "at": "q = (1/9, 0, 0)", "equivalent_wavevectors": 4, "frequency_cm-1": 15, "speed_km_per_s": 3.2, "lifetime_ps": 68, "percent_of_heat": 2.2}, {"branch": 2, "at": "q = (1/9, 0, 1/11)", "equivalent_wavevectors": 8, "frequency_cm-1": 14, "speed_km_per_s": 2.0, "lifetime_ps": 91, "percent_of_heat": 2.1}, {"branch": 2, "at": "q = (1/9, 1/9, 1/11)", "equivalent_wavevectors": 8, "frequency_cm-1": 17, "speed_km_per_s": 2.0, "lifetime_ps": 73, "percent_of_heat": 1.5}, {"branch": 3, "at": "q = (1/9, 1/9, 1/11)", "equivalent_wavevectors": 8, "frequency_cm-1": 28, "speed_km_per_s": 3.4, "lifetime_ps": 24, "percent_of_heat": 1.3}, {"branch": 1, "at": "q = (1/9, 0, 0)", "equivalent_wavevectors": 4, "frequency_cm-1": 8, "speed_km_per_s": 1.8, "lifetime_ps": 130, "percent_of_heat": 1.2}, {"branch": 4, "at": "q = (2/9, 1/9, 3/11)", "equivalent_wavevectors": 16, "frequency_cm-1": 63, "speed_km_per_s": 3.1, "lifetime_ps": 17, "percent_of_heat": 1.2}], "heat_capacity_weighted_anharmonic_linewidth_percent_of_frequency": 1.6, "cubic_forces_at_classical_thermal_displacements_percent_of_harmonic": 19, "four_phonon_percent_of_heat_carrying_phonons_scattering": 9, "tunnelling_percent_of_conductivity": 3}, "ground_state": {"method": "r²SCAN+rVV10", "program": "dft", "energy_above_hull_meV_per_atom": 8, "magnetic_order": "none"}, "notes_on_the_results": {"notes": ["The conductivity would be 10% higher without four-phonon scattering, and 1% lower in the relaxation-time approximation.", "Our own correction for the longest sound waves, which phono3py's mesh samples poorly, gives 7% of the conductivity.", "The grains' walls are taken to scatter every phonon. The conductivity in grains includes 0.08 W/(m K) of tunnelling, which was calculated again with the walls' scattering added to the modes' widths. The values by axis within one grain include tunnelling.", "By the fitted force constants, the lowest optical mode at Γ is 33 cm⁻¹, with 50% of its kinetic energy on Ba and 45% on Se; and the lowest mode of the waves that double the cell, at q = (1/2, 1/2, 0), is 36 cm⁻¹, moving the atoms mostly along c, with 72% of its kinetic energy on Se and 28% on Ga. Under 40 cm⁻¹ the fit can be off by tens of cm⁻¹, and can hide a weak instability. A mode can be low because its atoms are heavy, so these shares needn't show which atom is held most loosely.", "A separate calculation of its harmonic spectrum, by frozen waves, found no imaginary mode at its own wavevectors.", "The remaining notes are on the crystal's structure and ground state.", "The crystal lies 8 meV per atom above another structure of this formula, one from the Materials Project in space group Cccm."]}, "run_times": {"this_property": ["Drawing of randomly displaced supercells: 1 s on 4 vCPUs (AMD EPYC).", "r²SCAN+rVV10 single point, 114 runs: from 7 s (28 atoms, 9 k-points) to 20 s (35 atoms, 3×3×3 k-mesh) on 16 vCPUs (AMD EPYC), summing to 17 min.", "r²SCAN+rVV10 single point, 38 runs: from 13 s to 19 s (both of those: 21 atoms, 12 k-points) on 4 vCPUs (AMD EPYC), summing to 10 min.", "r²SCAN DFPT permittivity and Born charges with their ground state (7 atoms, 96 k-points, further k-points of its own for the field's response): 26 s on 4 vCPUs (AMD EPYC).", "phono3py and FourPhonon, phonon Boltzmann transport with three-phonon scattering and randomly sampled four-phonon processes, after a fit of force constants to given forces (7 atoms, 1,782 three-phonon q-points): 2.7 min on 16 vCPUs (AMD EPYC).", "Together these used 6.0 vCPU-hours."]}}